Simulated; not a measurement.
{"series": "A molecule breaks one of a surface atom's bonds (the etchant: F₂; the proton's relay: none; the atom's end groups: F₂; the atom's bonds to the solid: 2; the earlier steps: 1 × HF; the kind of bond: one to the solid)", "what_changes": "the surface and its site, and where an atom has unlike bonds the one that breaks", "about": "These values are gathered from the members' own records, and the series may have further members that aren't given here. A pair of members is compared in the methods that have both. The methods disagree on it if two put it in opposite orders, each by more than any stated margin, and it's otherwise too close to tell if one is within that margin. Signs are counted likewise. A percentage is null where the mean size is within the margin. Agreement between methods doesn't show that they're right.", "quantities": [{"quantity": "the largest rise on the whole way from the reactants to the products, any desorption included, in eV", "methods_and_checks": [{"for": ["Ge(100)-(2×1), with one H on each dimer atom; site 1; (*Ge)₂GeF₂; bond to *Ge (a back bond)", "Ge(110), with one H on each top Ge atom; site 1; (*Ge)(*GeH)GeF₂; bond to *Ge (a back bond)", "Ge(111), with one H on each top Ge atom; site 1; (*Ge)₂GeF₂; bond to *Ge (a back bond)", "Si(110), with one H on each top Si atom; site 1; (*Si)(*SiH)SiF₂; bond to *Si (a back bond)", "amorphous Si₃N₄ with 4.3 F and 4.3 NH per nm²; site 1; (*N)₂SiF₂; bond to *N (a back bond)"], "about": "Plane-wave PAW DFT on slabs in VASP 6.6.1, with no zero-point terms. A learned potential proposed the structures, r²SCAN+rVV10 converged them, and any other method is a single point on those. Where 17 saddles from the same search were set against experiments, mostly for small molecules on silicon and metals, r²SCAN+rVV10's energy from the gas was off by 0.38 eV on average (70% of their mean size), and too low in 16. Against seven measured activation energies of eliminations from silanes, halodisilanes and germanes in the gas, r²SCAN+rVV10 with zero-point terms was off by 0.18 eV on average (8%), and missed our mark on the changes between like reactions (0.28 eV off, or about 100% of their mean size). On those molecules ωB97M-V (7%) and CCSD(T) (5%) met our marks. The highest step of one atom's removal didn't predict the measured activation energies of eight whole etches of Si and SiO₂, and missed our mark. Three of those, all by halogens or their atoms, had a stage for which no path to a stable product was found, and the other five were off by 0.8 eV on average (about 80%). These checks, and any counts of repeated searches, are from calculations in our DFT code, another code. The quickest 26 of 28 steps that were searched afresh in both codes had the same sort of outcome, though in one a search found only a part of the path. Their r²SCAN+rVV10 barriers and other energies differed by a mean 0.018 eV (under 2%), and by at most 0.05 eV but for two reaction energies (0.13 and 0.28 eV), whose searches probably found different products. The other 2 weren't compared. RPBE has no dispersion term, so can put a state that dispersion binds, as it does a large adsorbed molecule, far too high. The methods' agreement is therefore also counted without it."}, {"for": ["Ge(110), with one H on each top Ge atom; site 1; (*Ge)(*GeH)GeF₂; bond to *GeH (a chain bond)", "Si(110), with one H on each top Si atom; site 1; (*Si)(*SiH)SiF₂; bond to *SiH (a chain bond)"], "about": "Plane-wave PAW DFT on slabs in VASP 6.6.1, with no zero-point terms. A learned potential proposed the structures, r²SCAN+rVV10 converged them, and any other method is a single point on those. Where 17 saddles from the same search were set against experiments, mostly for small molecules on silicon and metals, r²SCAN+rVV10's energy from the gas was off by 0.38 eV on average (70% of their mean size), and too low in 16. Against seven measured activation energies of eliminations from silanes, halodisilanes and germanes in the gas, r²SCAN+rVV10 with zero-point terms was off by 0.18 eV on average (8%), and missed our mark on the changes between like reactions (0.28 eV off, or about 100% of their mean size). On those molecules ωB97M-V (7%) and CCSD(T) (5%) met our marks. The highest step of one atom's removal didn't predict the measured activation energies of eight whole etches of Si and SiO₂, and missed our mark. Three of those, all by halogens or their atoms, had a stage for which no path to a stable product was found, and the other five were off by 0.8 eV on average (about 80%). These checks, and any counts of repeated searches, are from calculations in our DFT code, another code. The quickest 26 of 28 steps that were searched afresh in both codes had the same sort of outcome, though in one a search found only a part of the path. Their r²SCAN+rVV10 barriers and other energies differed by a mean 0.018 eV (under 2%), and by at most 0.05 eV but for two reaction energies (0.13 and 0.28 eV), whose searches probably found different products. The other 2 weren't compared. RPBE has no dispersion term, so can put a state that dispersion binds, as it does a large adsorbed molecule, far too high. The methods' agreement is therefore also counted without it. A value “on a cluster” is a hybrid's on the slab, corrected to the named method on a cluster that is cut from it, and so isn't independent of that hybrid's."}], "members": [{"member": "Ge(100)-(2×1), with one H on each dimer atom; site 1; (*Ge)₂GeF₂; bond to *Ge (a back bond)", "note": "No path was found. A search for the etchant's first reaction there has a record of its own."}, {"member": "Ge(110), with one H on each top Ge atom; site 1; (*Ge)(*GeH)GeF₂; bond to *Ge (a back bond)", "note": "No path was found. A search for the etchant's first reaction there has a record of its own. Earlier steps pressed their atoms into a tight place, and the value includes the relief of any strain there. In the surface after the step F88 lies 2.8 Å under Ge49, where it may not get directly from the gas."}, {"member": "Ge(110), with one H on each top Ge atom; site 1; (*Ge)(*GeH)GeF₂; bond to *GeH (a chain bond)", "note": "No saddle was found. Its own record lists a doubt. Earlier steps pressed their atoms into a tight place, and the value includes the relief of any strain there.", "r²SCAN+rVV10": 0.0}, {"member": "Ge(111), with one H on each top Ge atom; site 1; (*Ge)₂GeF₂; bond to *Ge (a back bond)", "note": "No path was found. A search for the etchant's first reaction there has a record of its own. In its product one of the etchant's halogens bridges two atoms."}, {"member": "Si(110), with one H on each top Si atom; site 1; (*Si)(*SiH)SiF₂; bond to *Si (a back bond)", "note": "No path was found. A search for the etchant's first reaction there has a record of its own. Earlier steps pressed their atoms into a tight place, and the value includes the relief of any strain there."}, {"member": "Si(110), with one H on each top Si atom; site 1; (*Si)(*SiH)SiF₂; bond to *SiH (a chain bond)", "note": "No saddle was found. Its own record lists a doubt. A search for the etchant's first reaction there has a record of its own. Earlier steps pressed their atoms into a tight place, and the value includes the relief of any strain there. Its path was found by leading the etchant in along one line, and a free one may react elsewhere first. Its molecule's second half binds only later, and may well land elsewhere.", "r²SCAN+rVV10": 0.0}, {"member": "amorphous Si₃N₄ with 4.3 F and 4.3 NH per nm²; site 1; (*N)₂SiF₂; bond to *N (a back bond)", "note": "No path was found."}]}, {"quantity": "the reaction energy, in eV", "methods_and_checks": [{"for": ["Ge(100)-(2×1), with one H on each dimer atom; site 1; (*Ge)₂GeF₂; bond to *Ge (a back bond)", "Ge(110), with one H on each top Ge atom; site 1; (*Ge)(*GeH)GeF₂; bond to *Ge (a back bond)", "Ge(111), with one H on each top Ge atom; site 1; (*Ge)₂GeF₂; bond to *Ge (a back bond)", "Si(110), with one H on each top Si atom; site 1; (*Si)(*SiH)SiF₂; bond to *Si (a back bond)", "amorphous Si₃N₄ with 4.3 F and 4.3 NH per nm²; site 1; (*N)₂SiF₂; bond to *N (a back bond)"], "about": "Plane-wave PAW DFT on slabs in VASP 6.6.1, with no zero-point terms. A learned potential proposed the structures, r²SCAN+rVV10 converged them, and any other method is a single point on those. Where 17 saddles from the same search were set against experiments, mostly for small molecules on silicon and metals, r²SCAN+rVV10's energy from the gas was off by 0.38 eV on average (70% of their mean size), and too low in 16. Against seven measured activation energies of eliminations from silanes, halodisilanes and germanes in the gas, r²SCAN+rVV10 with zero-point terms was off by 0.18 eV on average (8%), and missed our mark on the changes between like reactions (0.28 eV off, or about 100% of their mean size). On those molecules ωB97M-V (7%) and CCSD(T) (5%) met our marks. The highest step of one atom's removal didn't predict the measured activation energies of eight whole etches of Si and SiO₂, and missed our mark. Three of those, all by halogens or their atoms, had a stage for which no path to a stable product was found, and the other five were off by 0.8 eV on average (about 80%). These checks, and any counts of repeated searches, are from calculations in our DFT code, another code. The quickest 26 of 28 steps that were searched afresh in both codes had the same sort of outcome, though in one a search found only a part of the path. Their r²SCAN+rVV10 barriers and other energies differed by a mean 0.018 eV (under 2%), and by at most 0.05 eV but for two reaction energies (0.13 and 0.28 eV), whose searches probably found different products. The other 2 weren't compared. RPBE has no dispersion term, so can put a state that dispersion binds, as it does a large adsorbed molecule, far too high. The methods' agreement is therefore also counted without it."}, {"for": ["Ge(110), with one H on each top Ge atom; site 1; (*Ge)(*GeH)GeF₂; bond to *GeH (a chain bond)", "Si(110), with one H on each top Si atom; site 1; (*Si)(*SiH)SiF₂; bond to *SiH (a chain bond)"], "about": "Plane-wave PAW DFT on slabs in VASP 6.6.1, with no zero-point terms. A learned potential proposed the structures, r²SCAN+rVV10 converged them, and any other method is a single point on those. Where 17 saddles from the same search were set against experiments, mostly for small molecules on silicon and metals, r²SCAN+rVV10's energy from the gas was off by 0.38 eV on average (70% of their mean size), and too low in 16. Against seven measured activation energies of eliminations from silanes, halodisilanes and germanes in the gas, r²SCAN+rVV10 with zero-point terms was off by 0.18 eV on average (8%), and missed our mark on the changes between like reactions (0.28 eV off, or about 100% of their mean size). On those molecules ωB97M-V (7%) and CCSD(T) (5%) met our marks. The highest step of one atom's removal didn't predict the measured activation energies of eight whole etches of Si and SiO₂, and missed our mark. Three of those, all by halogens or their atoms, had a stage for which no path to a stable product was found, and the other five were off by 0.8 eV on average (about 80%). These checks, and any counts of repeated searches, are from calculations in our DFT code, another code. The quickest 26 of 28 steps that were searched afresh in both codes had the same sort of outcome, though in one a search found only a part of the path. Their r²SCAN+rVV10 barriers and other energies differed by a mean 0.018 eV (under 2%), and by at most 0.05 eV but for two reaction energies (0.13 and 0.28 eV), whose searches probably found different products. The other 2 weren't compared. RPBE has no dispersion term, so can put a state that dispersion binds, as it does a large adsorbed molecule, far too high. The methods' agreement is therefore also counted without it. A value “on a cluster” is a hybrid's on the slab, corrected to the named method on a cluster that is cut from it, and so isn't independent of that hybrid's."}], "members": [{"member": "Ge(100)-(2×1), with one H on each dimer atom; site 1; (*Ge)₂GeF₂; bond to *Ge (a back bond)", "note": "Its own record lists a doubt. A search for the etchant's first reaction there has a record of its own. It's to the lowest product found. The first search's product gives -6.17 eV in r²SCAN+rVV10. In the lowest product one of the etchant's atoms bridges two others.", "r²SCAN+rVV10": -6.36, "HSE06-D3(BJ)": -6.07, "rev-vdW-DF2": -5.98, "RPBE": -5.41}, {"member": "Ge(110), with one H on each top Ge atom; site 1; (*Ge)(*GeH)GeF₂; bond to *Ge (a back bond)", "note": "Its own record lists a doubt. A search for the etchant's first reaction there has a record of its own. Earlier steps pressed their atoms into a tight place, and the value includes the relief of any strain there. In the surface after the step F88 lies 2.8 Å under Ge49, where it may not get directly from the gas.", "r²SCAN+rVV10": -6.58, "HSE06-D3(BJ)": -6.41, "rev-vdW-DF2": -6.29, "RPBE": -6.26}, {"member": "Ge(110), with one H on each top Ge atom; site 1; (*Ge)(*GeH)GeF₂; bond to *GeH (a chain bond)", "note": "Its own record lists a doubt. Earlier steps pressed their atoms into a tight place, and the value includes the relief of any strain there. It's to the lowest product found. The path's own is -5.92 eV in r²SCAN+rVV10.", "r²SCAN+rVV10": -6.23, "HSE06-D3(BJ)": -5.96, "rev-vdW-DF2": -5.81, "RPBE": -5.06}, {"member": "Ge(111), with one H on each top Ge atom; site 1; (*Ge)₂GeF₂; bond to *Ge (a back bond)", "note": "Its own record lists a doubt. A search for the etchant's first reaction there has a record of its own. It's to the lowest product found. In the lowest product one of the etchant's atoms bridges two others.", "r²SCAN+rVV10": -6.01, "HSE06-D3(BJ)": -5.76, "rev-vdW-DF2": -5.63, "RPBE": -5.11}, {"member": "Si(110), with one H on each top Si atom; site 1; (*Si)(*SiH)SiF₂; bond to *Si (a back bond)", "note": "Its own record lists a doubt. A search for the etchant's first reaction there has a record of its own. Earlier steps pressed their atoms into a tight place, and the value includes the relief of any strain there.", "r²SCAN+rVV10": -8.57, "HSE06-D3(BJ)": -8.28, "rev-vdW-DF2": -8.12, "RPBE": -7.99}, {"member": "Si(110), with one H on each top Si atom; site 1; (*Si)(*SiH)SiF₂; bond to *SiH (a chain bond)", "note": "Its own record lists a doubt. A search for the etchant's first reaction there has a record of its own. Earlier steps pressed their atoms into a tight place, and the value includes the relief of any strain there.", "r²SCAN+rVV10": -7.61, "CCSD(T) on a cluster": -7.66, "HSE06-D3(BJ)": -7.34, "rev-vdW-DF2": -7.11, "RPBE": -6.36, "ωB97M-V on a cluster": -7.67}, {"member": "amorphous Si₃N₄ with 4.3 F and 4.3 NH per nm²; site 1; (*N)₂SiF₂; bond to *N (a back bond)", "note": "Its own record lists a doubt.", "r²SCAN+rVV10": -3.75, "HSE06-D3(BJ)": -3.57, "rev-vdW-DF2": -3.51, "RPBE": -3.24}], "agreement": {"margin": 0.03, "all methods but RPBE and CCSD(T) on a cluster and ωB97M-V on a cluster": {"on_each_member's_sign": {"agree": 7, "disagree": 0}, "on_each_pair's_order": {"agree": 21, "disagree": 0}}, "all methods": {"on_each_member's_sign": {"agree": 7, "disagree": 0}, "on_each_pair's_order": {"agree": 20, "disagree": 1}}, "HSE06-D3(BJ) against r²SCAN+rVV10": {"on_each_member's_sign": {"agree": 7, "disagree": 0}, "on_each_pair's_order": {"agree": 21, "disagree": 0}, "mean_difference": 0.246, "mean_absolute_difference_as_percent_of_the_mean_size": 3.8, "mean_absolute_difference_in_changes_between_members_as_percent_of_their_mean_size": 3.3}, "rev-vdW-DF2 against r²SCAN+rVV10": {"on_each_member's_sign": {"agree": 7, "disagree": 0}, "on_each_pair's_order": {"agree": 21, "disagree": 0}, "mean_difference": 0.38, "mean_absolute_difference_as_percent_of_the_mean_size": 5.9, "mean_absolute_difference_in_changes_between_members_as_percent_of_their_mean_size": 6.3}, "RPBE against r²SCAN+rVV10": {"on_each_member's_sign": {"agree": 7, "disagree": 0}, "on_each_pair's_order": {"agree": 20, "disagree": 1}, "mean_difference": 0.811, "mean_absolute_difference_as_percent_of_the_mean_size": 12.6, "mean_absolute_difference_in_changes_between_members_as_percent_of_their_mean_size": 24.9}}}]}